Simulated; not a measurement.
{"formula": "MgSe2", "space_group": "Pnnm", "property": "surface energy and band edges", "of": {"face": "(0 0 1)", "termination": "MgSe2, with MgSe2 at 2.04 Å beneath it as cut"}, "method": {"name": "r²SCAN on a slab, with HSE06 for the band edges that are marked so", "program": "dft", "known_error": "In our tests on ten faces, ionisation energies were on average 0.4 eV off in HSE06 and 0.8 in r²SCAN, and up to 1.1 and 1.7 too low (MgO), and seven faces' affinities 0.3 and 0.4 eV off on average, and up to 0.9 and 1.2; the surface energy is untested."}, "notes": ["The cut breaks 11.7 Mg–Se (2.73 Å) bonds per nm², for the two new faces together.", "The slab is bare and stoichiometric. A learned potential (PET-OMat) chose its cut and starting positions, from which r²SCAN relaxed it, with its middle held. A reconstruction may have been missed.", "The remaining notes are on the crystal's structure and ground state.", "The gap in r²SCAN is typically 20 to 30% too narrow, by our tests."], "caution": "The crystal's structure or ground state is in some doubt; see the notes after the results.", "structure": {"cell": {"a": 5.25, "b": 6.49, "c": 4.089}, "sites": [["Mg", "2a", 0, 0, 0], ["Se", "4g", 0.1816, 0.3906, 0]], "relaxed_in": "r²SCAN", "starting_structure": "a calculated one from the Alexandria database", "slab": {"atoms": 36, "thickness_A": 24.5, "surface_cell": {"a": 5.25, "b": 6.49, "gamma": 90.0}}}, "values": {"surface_energy_J_per_m2": 0.55, "ionisation_energy_eV": 5.52, "electron_affinity_eV": 4.03, "ionisation_energy_hse06_eV": 5.85, "electron_affinity_hse06_eV": 3.83, "gap_at_face_eV": 1.49, "tensile_surface_stress_averaged_over_directions_N_per_m": 0.5, "outer_atoms_move_out_from_slab_middle_A": {"Mg": -0.38, "Se": 0.12}}, "ground_state": {"method": "r²SCAN", "program": "dft", "energy_above_hull_meV_per_atom": 40, "magnetic_order": "none"}, "notes_on_the_results": {"notes": ["Another cut of this face gives 0.47 J/m².", "The remaining notes are on the crystal's structure and ground state.", "The crystal lies 40 meV per atom above another structure of this formula, one from the Materials Project in space group Pa-3."]}, "run_times": {"this_property": ["The learned potential PET-OMat, first guess at the structure, which DFT may not use (6 atoms): 7 s on 4 vCPUs (AMD EPYC).", "The learned potential PET-OMat, screening and relaxations of candidate slabs, 3 runs (at most 128 atoms): from 17 s (1 face) to 3.8 min (14 faces) on 16 vCPUs, summing to 4.6 min.", "r²SCAN relaxation in a fixed cell, 7 runs (cell with vacuum): from 15 s (18 atoms, 16 k-points, 4 steps) to 56 s (72 atoms, 6 k-points, 5 steps) on 16 vCPUs (Intel Xeon), summing to 3.5 min.", "r²SCAN relaxation in a fixed cell (12 atoms, 16 k-points, cell with vacuum, 5 steps): 25 s on 4 vCPUs (Intel Xeon).", "r²SCAN single point, 4 runs (cell with vacuum): from 17 s (42 atoms, 16 k-points) to 29 s (48 atoms, 8 k-points) on 16 vCPUs, summing to 98 s.", "r²SCAN single point, 12 runs: from 5 s (6 atoms, 80 k-points) to 77 s (36 atoms, 16 k-points, cell with vacuum) on 4 vCPUs (Intel Xeon), summing to 5.2 min.", "r²SCAN single point with band energies, 4 runs (cell with vacuum): from 16 s (18 atoms, 20 k-points, bands at 33 k-points) to 3.1 min (72 atoms, 8 k-points, bands at 17 k-points) on 16 vCPUs (Intel Xeon), summing to 5.0 min.", "r²SCAN single point with band energies, 2 runs (6 atoms, bands at 1 k-point): 6 s (60 k-points) and 8 s (128 k-points) on 4 vCPUs (Intel Xeon).", "HSE06 single point with band energies (6 atoms, 128 k-points, bands at 8 k-points): 21 s on 16 vCPUs (AMD EPYC).", "HSE06 single point, 4 runs (cell with vacuum): from 13 s (12 atoms, 9 k-points) to 2.4 min (48 atoms, 4 k-points) on 16 vCPUs (Intel Xeon), summing to 4.8 min.", "Together these used 5.7 vCPU-hours.", "These runs were for 4 cuts of its faces together."]}}